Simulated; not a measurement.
{"formula": "Sr6MgCu", "space_group": "Amm2", "property": "orbital make-up of the electronic states", "method": {"name": "r²SCAN, with Löwdin's projections of the states", "program": "our DFT code", "known_error": "In our tests on 61 crystals, our DFT code and VASP agreed within 0.05 eV on a centre and 1 point on a share nine times in ten, but another choice of orbitals often changes a share by 10 to 60% of itself, and typically moves a centre by 0.1 eV, or by 0.3 for an early metal's d and 0.7 for a metal's p."}, "notes": ["Our DFT code projects the states on free atoms' orbitals, made orthogonal by Löwdin's method, and our own script averages over energy, so counts and shares are approximate.", "The remaining notes are on the crystal's structure and ground state.", "r²SCAN can give a metal moments that are too large, or that the real one lacks, and can choose the wrong order."], "caution": "Some of these results are doubtful; see the notes after them.", "structure": {"cell": {"a": 4.375, "b": 12.162, "c": 13.84}, "sites": [["Sr", "2a", 0, 0, 0], ["Sr", "2b", 0.5, 0, 0.2586], ["Sr", "4d", 0, 0.1668, 0.7221], ["Sr", "4e", 0.5, 0.222, 0.4778], ["Mg", "2a", 0, 0, 0.4934], ["Cu", "2b", 0.5, 0, 0.6061]], "relaxed_in": "r²SCAN", "starting_structure": "a calculated one from the Alexandria database"}, "values": {"filled_shells": null, "shares_at_the_fermi_level_percent": null}, "ground_state": {"method": "r²SCAN", "program": "our DFT code", "energy_above_hull_meV_per_atom": 82, "magnetic_order": "ferromagnetic", "kind_of_order_is_decided_in_this_method": false}, "notes_on_the_results": {"notes": ["A run for this analysis departs from the ground state's: a moment differs by 0.29 μB. So one of the two isn't converged, or they are in different states. For that reason its figures, which follow, don't count as the crystal's values. Filled states per atom, of the shells that this analysis covers, with their centre, and in brackets their mean energies around the 10% and the 90% mark: Cu 3d, 9.9 electrons at −2.90 eV (−3.03 to −2.72). Energies are from the Fermi level, and states are counted down to −12 eV. A shell may have gaps between its marks, and a little weight in a distant band can pull either one far out.", "A run for this analysis departs from the ground state's: a moment differs by 0.29 μB. So one of the two isn't converged, or they are in different states. For that reason its figures, which follow, don't count as the crystal's values. States at the Fermi level, per eV and per atom of each element: Sr 4d 0.863 and Cu 3d 0.064. So the states there are 72% Sr 4d, 1% Cu 3d and 27% in other orbitals. The d shell of Sr is wide enough to take in part of its neighbours' states, so its share can be too high. All the states, of both spins, per eV and atom: 0.894 at the Fermi level. Below it they average 0.784 over 0.3 eV and 0.692 over 1.5 eV, and above it 1.238 and 1.310. Within 1.5 eV of the Fermi level, and averaged over about 0.1 eV, that density is highest (1.85) at +0.70 eV. It is lowest (0.43) at the lower end of that range.", "The remaining notes are on the crystal's structure and ground state.", "The magnetic order is undecided, since no order with opposed spins was tried."]}, "run_times": {"this_property": ["Our DFT code, r²SCAN single point with density of states, 8 runs (8 atoms, 960-point k-mesh for the density of states, spin-polarised): from 5.0 min (128 k-points) to 12 min (432 k-points) on 16 vCPUs (AMD EPYC), summing to 62 min.", "Of these, the runs added for the analysis of the shells (methods run: r²SCAN) used 7.9 vCPU-hours.", "Of these, the runs added for the analysis of the Fermi level (methods run: r²SCAN) used 8.6 vCPU-hours.", "A calculation may also rest on runs that weren't added for it."]}}